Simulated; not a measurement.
{"property": "adsorption energy", "adsorbate": "InMe2(dmp)", "adsorbate_name": "(3-dimethylaminopropyl)dimethylindium", "adsorbate_formula": "C7H18InN", "surface": "α-cristobalite SiO₂(101) with 4.9 single silanols per nm²", "series": ["Adsorption of compounds of In on α-cristobalite SiO₂(101) with 4.9 single silanols per nm², changing the ligands", "Adsorption of InMe2(dmp) on hydroxylated crystalline oxides, changing the oxide", "Adsorption of InMe2(dmp) on the metals, nitrides and oxides that meet in selective deposition, changing the surface"], "definition": "The energy of the slab with one adsorbate, less those of the relaxed clean slab and the free adsorbate, so that a negative one means binding. It has no zero-point, thermal or spin–orbit term.", "method": "Plane-wave PAW DFT, with a dipole correction and Gaussian smearing of 0.01 eV, extrapolated to none. r²SCAN+rVV10 relaxed the slabs at a cutoff of 570 eV with the Γ point. rev-vdW-DF2, RPBE-D3, HSE06-D3 and ωB97M-V are self-consistent single points on those structures, at 510 eV (570 for ωB97M-V). D3 is the dftd3 library's, with zero damping for RPBE and Becke–Johnson damping for HSE06. The free adsorbate is in a box, at Γ, relaxed from a conformer that the learned potential OrbMol chose. The DFT code's cutoffs are the middle of a smooth edge, and its single points have its search for lower electronic states. The slab's runs have no spin, and that with the adsorbate was tested for a magnetic state.", "slab": "The slab was cut from the bulk crystal, with two sheets of tetrahedra. Its lowest layers are held at the bulk's places, and their cut bonds are capped with H. Its top was annealed with the learned potential PET-MAD-S 1.6, and r²SCAN+rVV10 then chose among several forms. Its cell has 64 O, 32 Si and 16 H, and one adsorbate on one side, which is 0.61 per nm².", "search": "The learned potential PET-MAD with D3 and another learned potential proposed poses from 240 starts and 48 further moves. DFT took a few steps in 10 trials, and went on to relax 3. The search was for the whole molecule, and didn't look for its reactions, whose products may lie much lower. Starts were put in contact, so a barrier may lie between the gas and a structure here.", "known_errors": "Against 14 measured energies of small molecules on hydroxylated silica, r²SCAN+rVV10 failed our check. It missed them by 0.51 eV on average (95% of their mean), mostly binding too strongly, and changes between like cases by 0.30 eV (326%). The other methods' errors in the energies were 83% in rev-vdW-DF2, 78% in RPBE-D3, 101% in HSE06-D3 and 93% in ωB97M-V. All but one of those cases set a powder against the best site of a small patch of glass, which has deep hollows and strained Si. They leave out additions across a Si–O bond, by a rule made after the first results. On quartz, the one crystal, r²SCAN+rVV10's error was 5%. None of those adsorbates had In. In 76 adsorptions of molecules on silicon and, less often, its oxide and nitride, mostly weak ones, the mean differences from our values corrected to CCSD(T) were 8% (0.05 eV) for r²SCAN+rVV10, 10% for rev-vdW-DF2, 12% for ωB97M-V, 15% for RPBE-D3 and 17% for HSE06-D3. In 70 random cases, two searches that were at least as thorough as this one differed by over 0.05 eV in five (by up to 1.2 eV, or about 50%), and in a sixth only one of them found a minimum with the molecule whole. So a lower structure is missed in a few per cent or more. In 25 cases, 1.3 to 2 times the area moved the energy by 0.02 eV on average (1%), and 0.19 at most. In 27 cases on nine crystalline faces, a slab half as thick again moved it by 0.01 eV on average (1%) and 0.08 at most, but on rutile TiO₂(110) the thickness moved it by up to 0.3 eV (12%).", "adsorption_energy_eV": {"r²SCAN+rVV10": -0.85, "rev-vdW-DF2": -0.7, "RPBE-D3": -0.73, "HSE06-D3": -0.88, "ωB97M-V": -0.86}, "agreement": "The 5 functionals agree on the sign. They span 0.18 eV, or 21% of r²SCAN+rVV10's value.", "log10_of_the_desorption_rate_per_s": {"about": "Only an estimate, which takes the binding energy for the barrier. Its prefactor of 1e16 per second is assumed, and could be off by two or three powers of ten. Each 0.1 eV of error in the energy is about another, and r²SCAN+rVV10 mostly binds too strongly, so the true rate is probably higher, and may lie outside the range. A reaction may come first.", "150 °C": {"r²SCAN+rVV10": 6, "range_over_the_functionals": [6, 8]}, "300 °C": {"r²SCAN+rVV10": 9, "range_over_the_functionals": [8, 10]}}, "in_r²SCAN+rVV10": {"geometry": {"about": "A bond here is a distance within 0.4 Å of the sum of two covalent radii, or 0.3 Å with H.", "binding": "No atom of it is within bonding distance of the surface, and it has no ordinary hydrogen bond.", "pair_that_comes_nearest_to_a_bond_ang": {"adsorbate C to surface H": 2.27}, "height_of_its_lowest_C_over_the_outermost_O_ang": 1.07, "its_most_changed_bonds_free_and_adsorbed_ang": {"In–N": [[2.411, 2.389]], "In–C": [[2.184, 2.204], [2.183, 2.199], [2.203, 2.193]]}, "largest_move_in_the_slab_but_for_H_ang": {"O": 0.4}, "shortest_distance_to_its_periodic_images_ang": 6.61}, "parts_of_the_energy_eV": {"straining_the_slab": 0.17, "straining_the_adsorbate": 0.05, "joining_the_two_in_those_shapes": -1.07}, "rVV10's_term_within_the_whole_eV": -0.41, "bader_charges_e": {"net_on_the_adsorbate's_atoms": 0.06}, "dipole_of_the_free_adsorbate_debye": 3.37, "shift_of_the_vacuum_level_on_adsorption_eV": -0.19, "other_relaxed_structures": [{"binding": "No atom of it is within bonding distance of the surface, and it has no ordinary hydrogen bond.", "energy_from_the_same_zero_eV": -0.8}], "structure": {"about": "In Å, from the slab's nearest atom, with z along the outward normal.", "cell_ang": [[12.857, 0.0, 0.0], [-2.052, 12.692, 0.0], [0.0, 0.0, 29.0]], "adsorbate": ["In -2.80 2.22 2.61", "C -1.49 0.85 1.49", "H -0.46 1.14 1.66", "H -1.73 0.93 0.43", "H -1.63 -0.19 1.82", "C -2.65 4.35 2.06", "H -1.78 4.53 1.43", "H -3.56 4.62 1.53", "H -2.56 4.98 2.95", "C -3.59 1.68 4.58", "C -5.11 1.62 4.40", "C -5.49 0.86 3.14", "N -4.96 1.50 1.91", "C -5.80 2.64 1.52", "C -4.94 0.52 0.81", "H -3.21 0.71 4.89", "H -3.32 2.41 5.35", "H -5.61 1.12 5.25", "H -5.53 2.63 4.37", "H -5.06 -0.15 3.19", "H -6.58 0.74 3.04", "H -5.36 3.12 0.64", "H -5.84 3.37 2.33", "H -6.81 2.31 1.27", "H -4.57 1.00 -0.09", "H -5.94 0.12 0.62", "H -4.27 -0.30 1.07"], "nearest_atoms_of_the_slab": ["H 0.00 0.00 0.00", "H -2.95 6.11 0.24", "H -2.21 3.23 -0.26", "H 0.74 2.59 -0.11", "O -3.08 3.12 -0.67", "O -4.70 2.11 -2.48", "O -8.54 0.37 -0.20", "O -2.33 1.11 -2.25", "O -3.52 6.72 -0.25", "O 0.69 0.07 -0.68", "Si -3.17 2.49 -2.16", "O 0.33 3.44 -0.28", "O -3.50 -1.22 -1.65", "O -7.20 2.01 -1.65", "O -5.10 -2.91 -0.30", "O -6.08 -1.33 -2.09", "O -6.03 4.32 -2.25", "H -5.71 6.36 -0.33", "H -9.18 -0.34 -0.05", "Si -6.17 2.76 -2.64", "Si -4.78 -2.21 -1.73", "Si -2.47 -0.45 -2.63", "Si -8.46 1.00 -1.69", "O -1.00 -1.09 -2.45", "H -7.56 -3.05 -0.27", "O -0.68 4.99 -2.08", "O -6.63 6.37 -0.65", "Si 0.52 -0.66 -2.12"]}}, "orbital_levels_from_the_vacuum_eV": {"about": "A thin slab's edges differ from a thick crystal's, and may be those of either face. An empty level within 1.2 eV of the vacuum is left out.", "r²SCAN+rVV10": {"clean_slab_over_the_whole_zone": {"highest_filled": -8.31, "lowest_empty": -1.59}, "free_adsorbate": {"highest_filled": -5.24}, "with_the_adsorbate_on_the_mesh": {"highest_filled": -5.49, "lowest_empty": -1.4, "shares_of_those_on_the_adsorbate": [0.98, 0.13]}}, "HSE06": {"clean_slab_over_the_whole_zone": {"highest_filled": -9.17, "lowest_empty": -1.4}, "free_adsorbate": {"highest_filled": -5.79}, "with_the_adsorbate_on_the_mesh": {"highest_filled": -6.02, "lowest_empty": -1.23, "shares_of_those_on_the_adsorbate": [0.98, 0.21]}}}, "runs_below": "They are those on the slab with its adsorbate, and any that ran out of memory. The references' had like inputs, and are left out with their warnings. The first steps were stopped after six on purpose, which the DFT code can call a failure.", "run_times": ["relaxations with a learned potential, and not DFT (139 atoms): 53 s on one shared H100.", "search for poses with the learned potential PET-MAD-S 1.6.0 and D3 (139 atoms): 2,896 s on 16 vCPUs (AMD EPYC).", "r²SCAN+rVV10 first steps from several poses in the DFT code, 3 runs (139 atoms): 237 to 493 s each on 8 vCPUs (AMD EPYC).", "r²SCAN+rVV10 relaxation, 3 runs (139 atoms): 239 to 454 s each on 8 vCPUs (AMD EPYC).", "run in the DFT code that needed more memory, 2 runs: 89 to 124 s each on 8 vCPUs (AMD EPYC).", "r²SCAN+rVV10 single point, 2 runs (139 atoms): 89 to 149 s each on 16 vCPUs (AMD EPYC).", "rev-vdW-DF2 and RPBE single points (139 atoms): 61 s on 8 vCPUs (AMD EPYC).", "HSE06 single point (139 atoms): 21 s on one H200.", "ωB97M-V single point (139 atoms): 24 s on one H200."]}